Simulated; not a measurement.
{"formula": "La2AgCuO2S2", "space_group": "P-4m2", "property": "dielectric response", "method": {"name": "r²SCAN perturbation theory, at 0 K", "program": "dft", "known_error": "In our tests against measurements, in r²SCAN, electronic permittivities over 5, in transition metals' compounds, were typically 16% too high (12 crystals)."}, "notes": ["Our six compounds of Cu had electronic permittivities 15 to 38% too high.", "The indices and the reflectance, at normal incidence, hold well below the gap and above the vibrations, and the polarisability is by Clausius and Mossotti's relation. A single permittivity is a mean over directions, and the single index and the reflectance follow from the mean electronic permittivity. The principal indices are listed lowest first, and the birefringence is their spread.", "Tensors have x along a and y in the plane of a and b, and a Born tensor is that of the atom at its site's listed position, with a row for each direction of the field. An element's sites are numbered in the structure's order.", "The listed frequencies are harmonic, at Γ and transverse, with each degenerate set given once, and a negative one is imaginary. Stability away from Γ wasn't calculated.", "The remaining notes are on the crystal's structure and ground state.", "r²SCAN binds monovalent Cu in oxides too weakly against divalent Cu and the metal, by about 0.1 eV for each Cu atom in our test against measurement. So it makes Cu₂O unstable against CuO and Cu, though the real one is stable.", "r²SCAN puts Cu's and Ag's filled d levels too high, so such a compound's gap is typically 0.6 to 1.1 eV too narrow, and can close."], "caution": "Some of these results are doubtful; see the notes after them.", "structure": {"cell": {"a": 4.03, "c": 8.827}, "sites": [["Ag", "1a", 0, 0, 0], ["La", "2g", 0, 0.5, 0.3586], ["Cu", "1b", 0.5, 0.5, 0], ["O", "1c", 0.5, 0.5, 0.5], ["O", "1d", 0, 0, 0.5], ["S", "2g", 0, 0.5, 0.8224]], "relaxed_in": "r²SCAN", "starting_structure": "a calculated one from the Open Quantum Materials Database"}, "values": {"static_permittivity": null, "electronic_permittivity": 6.39, "ionic_permittivity": null, "refractive_index": 2.53, "principal_refractive_indices": [2.442, 2.569, 2.569], "birefringence": 0.127, "reflectance_below_the_gap": 0.187, "electronic_polarisability_Å3_per_formula_unit": 22.0, "static_permittivity_tensor": null, "electronic_permittivity_tensor": [[6.6, 0, 0], [0, 6.6, 0], [0, 0, 5.96]], "born_charges_e": [{"site": "Ag", "mean": 0.84, "tensor": [[0.99, 0, 0], [0, 0.99, 0], [0, 0, 0.53]]}, {"site": "La", "mean": 4.61, "tensor": [[4.58, 0, 0], [0, 4.6, 0], [0, 0, 4.64]]}, {"site": "Cu", "mean": 0.99, "tensor": [[1.16, 0, 0], [0, 1.16, 0], [0, 0, 0.64]]}, {"site": "O1", "mean": -3.17, "tensor": [[-3.1, 0, 0], [0, -3.1, 0], [0, 0, -3.3]]}, {"site": "O2", "mean": -3.18, "tensor": [[-3.1, 0, 0], [0, -3.1, 0], [0, 0, -3.32]]}, {"site": "S", "mean": -2.35, "tensor": [[-2.63, 0, 0], [0, -2.49, 0], [0, 0, -1.92]]}], "infrared_active_frequencies_cm-1": [-60, 23, 82, 83, 93, 118, 177, 227, 306, 306, 444, 464], "permittivity_that_each_adds": null, "other_optical_frequencies_cm-1": [194, 267], "highest_polar_longitudinal_frequency_cm-1": 549}, "ground_state": {"method": "r²SCAN", "program": "dft", "energy_above_hull_meV_per_atom": 33, "magnetic_order": "none"}, "notes_on_the_results": {"notes": ["The static permittivity is too unsure to count as a result. A vibration at Γ is imaginary, at 60i cm⁻¹, so in r²SCAN the crystal would distort, unless zero-point motion or heat holds it. The ions' response holds only at a minimum. Moving the atoms along the vibration at 60i cm⁻¹ would lower the space group to Pm or C2, or further, depending on how its components are combined. From the electrons and the real vibrations alone, the static permittivity would be 28.3 in the plane of a and b and 42.5 along c, with a mean of 33.1. That leaves out a polar vibration that came out imaginary or at zero, so a real crystal's value may be far higher for a field along that vibration's dipole.", "The lowest optical vibration's kinetic energy is 39% S, 27% Cu and 23% Ag, and the highest one's 89% O."]}, "run_times": {"this_property": ["r²SCAN DFPT Γ-point phonons, permittivity and Born charges with their ground state (8 atoms, 100 k-points, further k-points of its own for the field's response): 30 s on 16 vCPUs (AMD EPYC)."]}}